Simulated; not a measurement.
{"material": "amorphous La₃₇Hf₃₄Al₂₉ oxide", "nominal_atomic_percent": {"Al": 10.86, "Hf": 12.73, "La": 13.86, "O": 62.55}, "how_its_cells_were_made": "The learned potential PET-MAD-S 1.6 cooled 6 melts of about 102 atoms (starting temperature 4200 to 4500 K) at 92 to 99 K/ps, with its pressure corrected to DFT's, to 45% of their starting temperature, and then to 300 K in a few ps. VASP, in r²SCAN+rVV10 without spin, then relaxed each glass's atoms and volume at 0 K. Springs kept the hot anions from pairing. So fast a quench leaves more disorder than a real glass has, and the composition may really crystallise or unmix.", "cell": "Number 4 of 6. One cell's values scatter about the glass's.", "atoms_in_the_cell": {"Al": 11, "Hf": 13, "La": 13, "O": 62}, "structure": {"method": "A learned potential's quench, last relaxed in r²SCAN+rVV10 by our DFT code.", "cubic_cell_side_angstrom": 11.074, "positions_angstrom": {"Al": [[3.32, 5.06, 5.39], [3.79, 6.96, 1.44], [6.79, 3.96, 0.34], [0.58, 1.15, 6.95], [2.52, 1.21, 2.82], [9.03, 2.28, 0.15], [2.29, 3.59, 7.67], [10.64, 2.07, 2.88], [8.75, 2.3, 7.86], [3.12, 9.26, 3.4], [1.08, 6.27, 7.0]], "Hf": [[9.06, 4.63, 2.25], [5.66, 3.22, 6.58], [5.67, 8.63, 9.63], [3.63, 0.23, 5.65], [7.49, 11.06, 0.87], [8.46, 7.56, 0.01], [3.77, 2.43, 10.29], [3.57, 10.45, 0.57], [7.77, 5.84, 8.38], [4.77, 5.35, 9.49], [6.23, 5.46, 3.81], [1.08, 6.67, 3.65], [5.88, 0.52, 8.54]], "La": [[10.64, 4.42, 9.67], [5.58, 2.09, 2.6], [0.56, 0.85, 10.04], [4.61, 7.93, 6.26], [8.93, 9.73, 8.36], [1.48, 7.79, 10.23], [9.68, 4.36, 5.76], [8.92, 7.67, 4.79], [6.16, 8.73, 2.59], [10.69, 9.82, 1.81], [0.86, 9.25, 6.11], [1.71, 4.33, 1.49], [8.54, 0.81, 4.93]], "O": [[0.88, 5.71, 10.87], [3.27, 4.08, 9.04], [0.76, 7.66, 8.0], [0.09, 10.81, 7.96], [6.88, 4.22, 2.14], [10.13, 1.99, 6.65], [8.86, 4.12, 8.05], [2.09, 6.83, 1.89], [2.37, 8.12, 4.45], [5.35, 2.48, 8.74], [5.16, 1.1, 6.6], [7.62, 2.7, 6.38], [2.2, 10.56, 2.69], [9.25, 9.71, 6.01], [7.85, 0.74, 7.99], [9.44, 0.51, 0.44], [8.61, 4.05, 0.24], [3.72, 6.27, 10.92], [4.46, 9.84, 4.41], [5.67, 9.7, 7.84], [3.77, 1.42, 4.0], [8.7, 6.52, 1.66], [9.63, 2.15, 9.51], [5.1, 6.41, 2.44], [3.46, 3.56, 6.34], [6.63, 7.53, 4.47], [6.88, 10.44, 10.05], [7.29, 0.56, 2.96], [10.93, 5.25, 2.78], [1.77, 2.72, 10.7], [6.05, 4.85, 7.67], [10.86, 8.29, 3.53], [3.41, 1.48, 1.26], [10.06, 8.74, 10.62], [1.52, 10.17, 0.14], [6.43, 7.97, 0.31], [2.76, 6.25, 6.59], [8.28, 5.36, 4.09], [0.81, 4.59, 7.49], [9.23, 6.18, 9.78], [1.27, 2.37, 2.95], [9.45, 2.99, 3.8], [5.47, 10.77, 1.31], [1.64, 2.01, 8.03], [10.36, 2.84, 1.3], [1.56, 0.52, 5.64], [3.81, 8.96, 10.33], [8.29, 9.34, 1.61], [3.85, 8.72, 1.88], [7.58, 7.88, 9.03], [0.11, 6.47, 5.53], [4.95, 3.62, 0.24], [4.14, 0.48, 9.93], [10.27, 0.43, 3.35], [2.34, 5.06, 3.97], [3.05, 9.68, 6.7], [4.95, 7.09, 8.54], [8.59, 6.42, 6.69], [7.22, 2.03, 0.42], [6.63, 5.28, 10.21], [4.88, 5.77, 5.25], [5.8, 3.51, 4.53]]}}, "density": {"method": "The volume that VASP's r²SCAN+rVV10 gave after the learned potential's quench.", "known_error": "It was 4% from the measured density (root mean square) in 45 oxide glasses and dense films.", "g_per_cm3": 6.62}, "thermal_conductivity": {"method": "Calculated by the harmonic theory of Allen and Feldman, in r²SCAN+rVV10 without spin, by our plane-wave PAW DFT code. That relaxed the cell's atoms again at its volume, to 0.003 eV/Å, and found its force constants by perturbation theory, at 500 eV and Γ. They were interpolated to 4×4×4 wavevectors, with the long-ranged forces of the Born charges. A mode's diffusivity sums its couplings to the others by the heat flux, and we gave that sum's delta function a Gaussian's standard deviation of 1.1 meV, which is four spacings of the lower half of the modes. The modes have Bose–Einstein statistics, and the structure is frozen at every temperature. Anharmonicity, the long free paths of sound waves, any electrons' heat and a film's interfaces are left out.", "known_error": "It usually reads low, and it failed its check on films. For about 55 bulk oxide glasses at room temperature, it gave a median 0.8 of the measured value, and 0.65 to 1.1 for eight in ten. About a quarter of those were measured as diffusivities, which we multiplied by our own heat capacities. For 19 oxide and nitride films the median was 0.8 too, but that range was 0.5 to 1.6, and it predicted the changes between one laboratory's films no better than assuming none. In–Zn and In–Ga–Zn oxides read 0.45 to 0.75, and no oxide of Hf or Zr could be checked. Other temperatures are nearly unchecked, and the cold values can be much lower still, as Si₃N₄'s was at 100 K.", "at_300_k_w_per_m_k": 0.75, "along_x_y_and_z_at_300_k_w_per_m_k": [0.735, 0.764, 0.75], "by_temperature_w_per_m_k": {"100 K": 0.372, "150 K": 0.515, "200 K": 0.621, "250 K": 0.696, "300 K": 0.75, "400 K": 0.816, "500 K": 0.853, "600 K": 0.876}}, "dielectric_response": {"method": "Perturbation theory in r²SCAN+rVV10 by our DFT code, on a shifted 2×2×2 mesh, with the ions' part from the harmonic modes at Γ. One soft mode can dominate that part in a cell.", "known_error": "These weren't themselves checked against measurements. In 356 oxide cells both constants were a median 2% above those of a method in VASP, whose static constant erred by about 25% against measured oxides. That one was 1.6 to 1.8 times too high for five of nine films with much La or Zr, and only 0.4 to 0.6 of the four highest measured constants, those of Nb₂O₅, SrTa₂O₆, LaLuO₃ and a bismuth borate.", "electronic_dielectric_constant": 3.88, "static_dielectric_constant": 18.2, "mean_born_charges_e": {"Al": 2.77, "Hf": 4.79, "La": 4.13, "O": -2.36}}, "run_times": ["r²SCAN+rVV10 relaxation, perturbation theory with a field and Allen–Feldman sums in our DFT code (99 atoms): 777 s on 16 vCPUs (AMD EPYC)."]}